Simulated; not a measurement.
{"formula": "SrCaZnIn", "space_group": "F-43m", "property": "surface energy and work function", "of": {"face": "(1 0 0)", "terminations": ["ZnIn, with SrCa at 1.94 Å beneath it as cut", "SrCa, with ZnIn at 1.94 Å beneath it as cut"]}, "method": {"name": "r²SCAN on a slab", "program": "dft", "known_error": "In our r²SCAN tests, work functions were 0.2 eV too low on average and up to 0.7 (37 faces of 16 crystals), and five elements' mean surface energies within 21% of measurement; compounds' are untested."}, "notes": ["The surface stress is rough: in our test on one face of a metal, it went from 0.8 to 1.9 N/m with the mesh and the thickness.", "The slab's two sides differ, so its energy and stress are their means, and any pair of numbers is in the order of the terminations.", "The slab is bare and stoichiometric. A learned potential (PET-OMat) chose its cut and starting positions, from which r²SCAN relaxed it, with its middle held. A reconstruction may have been missed, and no other thickness was tried."], "values": {"mean_surface_energy_J_per_m2": 0.89, "work_function_eV": [4.08, 2.86], "mean_tensile_surface_stress_averaged_over_directions_N_per_m": 0.4, "outer_atoms_move_out_from_slab_middle_A": [{"Zn": -0.2, "In": 0.02}, {"Sr": 0.04, "Ca": -0.21}]}, "structure": {"cell": {"a": 7.751}, "sites": [["Sr", "4a", 0, 0, 0], ["Ca", "4b", 0.5, 0.5, 0.5], ["Zn", "4c", 0.25, 0.25, 0.25], ["In", "4d", 0.75, 0.75, 0.75]], "relaxed_in": "r²SCAN", "starting_structure": "a calculated one from the Alexandria database", "slab": {"atoms": 16, "thickness_A": 15.5, "surface_cell": {"a": 5.48, "b": 5.48, "gamma": 90.0}}}, "ground_state": {"method": "r²SCAN", "program": "dft", "energy_above_hull_meV_per_atom": 57, "magnetic_order": "none"}, "notes_on_the_results": {"notes": ["The cut breaks 6.7 Ca–In (3.36 Å), 6.7 Ca–Zn (3.36 Å), 6.7 Sr–Ca (3.88 Å), 6.7 Sr–In (3.36 Å) and 6.7 Sr–Zn (3.36 Å) bonds per nm², for the two new faces together.", "Another cut of this face gives 0.84 J/m², as the mean of its two sides.", "Another cut of this face gives 0.9 J/m²."]}, "run_times": {"this_property": ["The learned potential PET-OMat, first guess at the structure, which DFT may not use (4 atoms): 7 s on 4 vCPUs (Intel Xeon).", "The learned potential PET-OMat, screening and relaxations of candidate slabs, 3 runs (at most 112 atoms): from 29 s (1 face) to 3.0 min (9 faces) on 16 vCPUs (AMD EPYC), summing to 4.0 min.", "r²SCAN relaxation in a fixed cell, 6 runs (cell with vacuum): from 14 s (12 atoms, 49 k-points, 5 steps) to 10 min (32 atoms, 28 k-points, 20 steps) on 16 vCPUs (Intel Xeon), summing to 15 min.", "r²SCAN single point, 5 runs: from 22 s (16 atoms, 100 k-points, cell with vacuum) to 69 s (32 atoms, 50 k-points, cell with vacuum) on 16 vCPUs, summing to 3.9 min.", "r²SCAN single point, 6 runs: from 47 s (12 atoms, 100 k-points, cell with vacuum) to 2.0 min (4 atoms, 1,680 k-points) on 4 vCPUs (Intel Xeon), summing to 7.6 min.", "Together these used 6.6 vCPU-hours.", "These runs were for 6 cuts of its faces together."]}}